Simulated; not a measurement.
{"step": "N2H4* → NH2NH* + H*", "covered_by": "Cl*, 8 in the cell, or 7.2 a nm²", "face": "Mo(321)", "about": "Part of a network of reactions for the thermal atomic layer deposition of Mo on itself. The slab was cut from the crystal at rev-vdW-DF2's lattice (a = 3.149 Å), and is 8.2 Å thick, with its lowest 45% of atoms held. It has narrow (110) terraces, between close-packed steps. In rev-vdW-DF2's tests of this slab with Cl, CO and an adatom, a finer k-mesh than the energies' moved an energy of adsorption by up to 0.02 eV (0.9%), a wider cell (where the site was the same) by 0.010 eV (0.5%), and more held layers by 0.007 eV (0.4%), where the percentages are of those energies' mean size.", "method": "Plane-wave PAW DFT in our DFT code. rev-vdW-DF2 made the structures and vibrations, from starts that learned potentials proposed, and r²SCAN+rVV10, optB88-vdW and RPBE are single points on those structures. optB88-vdW is close kin to rev-vdW-DF2, so their agreement shows little. RPBE has no dispersion, so it binds large fragments too weakly, to the slab and to each other. A star marks what is adsorbed. Energies are electronic, with no zero-point energy unless they say so. PET-MAD ran with D3 dispersion. The slab is Mo66, with its lowest 30 atoms held, in a cell of 1.11 nm² by 22.5 Å, with a dipole correction. Its k-mesh is 2×2 shifted for structures and 3×3 for energies, which are extrapolated from a Gaussian smearing of 0.2 eV. Each energy had a search for lower electronic states. rev-vdW-DF2's also tested for a magnet, and the other methods have spin only where it found one. In a bond or a structure the slab's atoms are marked (s) and the layer's (l), and z is from the slab's highest atom under the layer alone. Atoms count as bonded within 1.22 times the sum of their covalent radii plus 0.1 Å, and hollows of different stacking aren't told apart. Wavenumbers are with the slab held still, so by the reduced mass the stretch of a bond to one of its atoms is too low, by up to about half where that atom is much the lighter. The layer is held still too, so the stretch of a heavy atom's bond to one of its light atoms can be several times too low. The layer's copies are spectators, and whatever the equation names is added to them. Every structure has that same count, which stay whole on the slab but are arranged anew, and its energy is taken against the layer alone, as its own search arranged it, which needn't be the lowest way. What is added can squeeze the spectators into the rest of a small cell, which can cost more than on a wide face at this coverage. Only a metal atom that is added, bare or in a complex, may bond to spectators, and not if one of its ligands is their like. Any other bond to one counts as another species, and so as another step. Whether such a layer would form, or last at a process's temperature, isn't tested here. Each reactant and product is at its lowest found, in a cell of its own with the whole layer.", "the_layer_alone_in_rev-vdW-DF2": {"copies_by_their_bonds": {"Cl to 2 Mo": 5, "Cl to 3 Mo": 3}}, "search": "The learned potential PET-MAD began 18 scans and 40 guesses with the bonds half made, tried tops in 112 further arrangements of the spectators, and refined the lowest. DFT tried 3 of its lowest paths, and a lower one may exist. Moves between sites, of the spectators too, are taken to be faster than the step.", "known_errors": ["Against 15 barriers of small molecules on Ru, Rh, Ir and NiAl, derived from measurements (three are those of functionals that match molecular beams, one of them RPBE), the mean absolute error was 0.41 eV (46% of the mean size) in rev-vdW-DF2, 0.50 (55%) in r²SCAN+rVV10, 0.35 (39%) in optB88-vdW and 0.16 (18%) in RPBE. On average rev-vdW-DF2 put the 7 from the gas 0.56 eV (77%) too low, the 5 splittings on the surface 0.29 eV (31%) too low and the 3 recombinations 0.28 eV (22%) too high. In rev-vdW-DF2, 29 differences between them of over 0.2 eV (0.87 on average) were 58% off, and 86% had the right sign. So rev-vdW-DF2 missed our pass mark (0.2 eV and 25%, with differences under 50% off and 85% right in sign). RPBE met it. Trends between faces are barely tested. No measured case had a halogen, a precursor or a large ligand, or was on Mo or a silicide.", "That check is of clean faces. Among spectators only two values were checked, water's binding among O on Ru and CO's barrier to burning among O on Rh (with 0.44 of a layer, against the measured 0.5), and the mean absolute error was 0.18 eV (20% of the mean size) in rev-vdW-DF2, 0.33 (37%) in r²SCAN+rVV10, 0.18 (21%) in optB88-vdW and 0.27 (30%) in RPBE. These are too few for a pass.", "A lower arrangement may exist. A fragment that is no step's reactant has seldom had such a start.", "Of 161 random states and tops on covered faces, a search twice as long from another seed found one lower by over 0.1 eV for 29 (18%), by 1.12 eV at most, and only a higher one for 25. It found one for 1 of the 2 that had none.", "In 14 random cases with no spin in the narrower cells, VASP's r²SCAN+rVV10 gave the saddles' heights over their two ends within 0.008 eV of this program's on average (1.0% of their mean size), and 0.04 eV at worst."], "outcome": "The top is a saddle that was converged on DFT's forces, with a negative curvature along its mode. DFT relaxations from its two sides gave the structures before and after it. Those could stop at 0.05 eV/Å, so either may be a shelf and no true minimum.", "top_above_the_reactants_eV": {"covered": {"rev-vdW-DF2": 0.64, "r²SCAN+rVV10": 0.63, "optB88-vdW": 0.77, "RPBE": 0.92, "range": "0.29 eV, 39% of their mean size (0.14 eV without RPBE)"}, "clean": {"rev-vdW-DF2": 0.6, "r²SCAN+rVV10": 0.65, "optB88-vdW": 0.66, "RPBE": 0.81}}, "top_above_the_free_molecule_eV": {"covered": {"rev-vdW-DF2": -1.15, "r²SCAN+rVV10": -1.31, "optB88-vdW": -1.04, "RPBE": 0.12, "range": "1.43 eV, 158% of their mean size (0.27 eV without RPBE)", "signs": "differ, but only by RPBE's"}, "clean": {"rev-vdW-DF2": -1.28, "r²SCAN+rVV10": -1.41, "optB88-vdW": -1.2, "RPBE": -0.33}}, "top_above_the_products_eV": {"covered": {"rev-vdW-DF2": 1.2, "r²SCAN+rVV10": 1.27, "optB88-vdW": 1.22, "RPBE": 1.15, "range": "0.12 eV, 10% of their mean size (0.07 eV without RPBE)"}, "clean": {"rev-vdW-DF2": 1.73, "r²SCAN+rVV10": 1.89, "optB88-vdW": 1.8, "RPBE": 1.84}}, "reaction_energy_eV": {"covered": {"rev-vdW-DF2": -0.56, "r²SCAN+rVV10": -0.63, "optB88-vdW": -0.45, "RPBE": -0.24, "range": "0.39 eV, 83% of their mean size (0.18 eV without RPBE)", "signs": "agree"}, "clean": {"rev-vdW-DF2": -1.14, "r²SCAN+rVV10": -1.24, "optB88-vdW": -1.15, "RPBE": -1.03}}, "rise_of_the_top_from_the_clean_face_eV": {"rev-vdW-DF2": 0.13, "r²SCAN+rVV10": 0.1, "optB88-vdW": 0.16, "RPBE": 0.45, "range": "0.35 eV, 167% of their mean size (0.06 eV without RPBE)", "signs": "agree"}, "rates": {"about": "By transition-state theory, at kT/h over the highest in free energy of the top and the two sides, with no tunnelling, diffusion or count of equivalent paths. Where two fragments meet, a constant is per site, and is to be multiplied by both coverages. The adsorbate's atoms vibrate harmonically on a rigid slab, with imaginary modes and those under 50 cm⁻¹ raised to that, which understates the entropy of what is loosely bound. They leave out the layer's own vibrations and the entropy of its arrangements.", "°C": [200, 300, 400], "forward": {"rev-vdW-DF2_zero_point_change_to_the_top_eV": -0.19, "rev-vdW-DF2_prefactor_over_the_top_at_300_°C_per_s": "4.7e+12", "log10_rate_constant_per_s": {"rev-vdW-DF2": [7.8, 8.7, 9.3], "r²SCAN+rVV10": [7.9, 8.8, 9.4], "optB88-vdW": [6.4, 7.6, 8.4], "RPBE": [4.9, 6.3, 7.3], "range": [3.0, 2.5, 2.1], "range_without_RPBE": [1.5, 1.2, 1.0]}}, "backward": {"rev-vdW-DF2_zero_point_change_to_the_top_eV": -0.06, "rev-vdW-DF2_prefactor_over_the_top_at_300_°C_per_s": "1.3e+13", "log10_rate_constant_per_s": {"rev-vdW-DF2": [0.9, 3.1, 4.6], "r²SCAN+rVV10": [0.2, 2.5, 4.1], "optB88-vdW": [0.6, 2.9, 4.4], "RPBE": [1.4, 3.5, 5.0], "range": [1.2, 1.0, 0.9], "range_without_RPBE": [0.7, 0.6, 0.5]}}, "from_the_gas": {"about": "Of an ideal gas that is trapped at every collision, and then either leaves or takes this step, on 15 sites a nm². It assumes a free way to where the path begins, which may be a ready hole in the layer, so the real chance may be orders of magnitude lower.", "collisions_per_site_and_s_at_10_Pa": [14000.0, 13000.0, 12000.0], "log10_chance_per_collision_if_the_way_in_is_free": {"rev-vdW-DF2": [0.0, 0.0, 0.0], "r²SCAN+rVV10": [0.0, 0.0, 0.0], "optB88-vdW": [0.0, 0.0, 0.0], "RPBE": [-5.1, -4.9, -4.8], "range": [5.1, 4.9, 4.8], "range_without_RPBE": [0.0, 0.0, 0.0]}}}, "in_rev-vdW-DF2": {"apart": {"N2H4*": "N to 1 Mo (×2)", "H*": "H to 3 Mo", "NH2NH*": "N to 2 Mo; N to 1 Mo"}, "along_the_path": {"before": {"eV_against_the_top_on_the_structures_mesh": -0.62, "parting_N4–H5_Å": 1.03, "bonded": "N to 1 Mo (×2)"}, "top": {"eV_against_the_top_on_the_structures_mesh": 0.0, "parting_N4–H5_Å": 1.37, "bonded": "N to 1 Mo; N to 2 Mo; H to 2 Mo"}, "after": {"eV_against_the_top_on_the_structures_mesh": -0.85, "parting_N4–H5_Å": 2.18, "bonded": "N to 1 Mo; N to 2 Mo; H to 3 Mo"}}, "at_the_top": {"bonds_to_the_slab_Å": {"N1–Mo(s)": [2.25], "N4–Mo(s)": [2.19, 2.58], "H5–Mo(s)": [1.97, 2.16]}, "own_bonds_Å": {"N1–H2": 1.04, "N1–H3": 1.03, "N1–N4": 1.45, "N4–H6": 1.04}, "bader_charge_e": -0.3, "bader_charges_e": {"N1": -0.75, "H2": 0.4, "H3": 0.4, "N4": -0.75, "H5": 0.01, "H6": 0.39}, "work_function_eV": {"the_layer_alone": 5.08, "with_it": 4.7}, "wavenumbers_cm-1": "1231i 194 222 274 374 439 614 759 915 963 1072 1218 1270 1377 1554 3184 3224 3305", "to_the_nearest_spectators_Å": ["H2–Cl(l) 2.36", "H3–Cl(l) 2.45", "H6–Cl(l) 2.55"], "structure_Å": "N1 0.00 0.00 1.08; H2 -0.11 -0.95 1.47; H3 0.43 0.61 1.79; N4 -1.28 0.53 0.65; H5 -1.97 -0.60 0.33; H6 -1.89 0.79 1.45; Mo(s) 1.03 0.10 -0.92; Mo(s) -1.99 -0.43 -1.63; Mo(s) -1.02 2.07 -0.89; Mo(s) -3.99 -1.23 -0.11; Cl(l) -0.49 -3.26 1.83; Cl(l) 2.70 1.52 2.03; Cl(l) -4.34 0.23 1.84"}}, "doubts": ["The barrier to getting through the layer from the gas has no estimate here, and may be what limits this step."], "run_times": ["a search for a fragment's layers with the learned potential PET-MAD (84 atoms): 1,745 s on 16 vCPUs (AMD EPYC).", "anneals by molecular dynamics, and relaxations with a learned potential, and not DFT (74 atoms): 164 s on one shared H100.", "relaxations with a learned potential, and not DFT (74 atoms): 1 s on one shared H100.", "rev-vdW-DF2 relaxation of a slab in our DFT code, 4 runs (74 atoms): 88 to 108 s each on 16 vCPUs (AMD EPYC).", "rev-vdW-DF2 single point on a slab in our DFT code, with a search for lower electronic states, 4 runs (74 to 80 atoms): 55 to 435 s each on 16 vCPUs (AMD EPYC, Intel Xeon).", "a search for a fragment's poses with the learned potential PET-MAD (72 atoms): 180 s on 16 vCPUs (AMD EPYC).", "a search for a step's saddles with the learned potential PET-MAD, 2 runs (72 to 80 atoms): 1,062 to 1,196 s each on 16 vCPUs (AMD EPYC, Intel Xeon).", "a search for a fragment's poses among spectators with the learned potential PET-MAD (80 atoms): 274 s on 16 vCPUs (AMD EPYC).", "rev-vdW-DF2 search for a saddle and its ends in our DFT code, with the learned potential PET-MAD choosing the steps (80 atoms): 918 s on 16 vCPUs (Intel Xeon).", "r²SCAN+rVV10 single point on a slab in our DFT code, with a search for lower electronic states, 2 runs (74 to 80 atoms): 120 to 205 s each on 16 vCPUs (AMD EPYC).", "optB88-vdW single point on a slab in our DFT code, with a search for lower electronic states, 2 runs (74 to 80 atoms): 55 to 68 s each on 16 vCPUs (AMD EPYC, Intel Xeon).", "RPBE single point on a slab in our DFT code, with a search for lower electronic states, 2 runs (74 to 80 atoms): 41 to 109 s each on 16 vCPUs (AMD EPYC, Intel Xeon).", "rev-vdW-DF2 force constants of an adsorbate by finite differences in our DFT code (80 atoms): 541 s on 16 vCPUs (AMD EPYC)."]}